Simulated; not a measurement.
{"formula": "La3Au4In4", "space_group": "Immm", "property": "optical response and colour of a metal", "method": {"name": "r²SCAN", "program": "dft", "known_error": "In our tests on 21 metals, its reflectance near 633 nm missed the measured one by 4 percentage points in the median, but by 19 to 28 in copper, TiN and AuAl₂, and in an earlier test by 38 in VN."}, "notes": ["The spectrum is that of independent particles, without local fields or spin–orbit coupling. The free electrons' damping isn't calculated, but taken as 0.1 eV. The transitions between bands are smeared by 0.1 eV, and their lifetimes, which would smooth peaks and dips, are left out.", "A reflectance is a flat surface's at normal incidence, and the colour is that of its mirror reflection in daylight. They and ε are means over polarisations. The film is free-standing and has that mean ε, and the sunlight is AM1.5G. The sphere is far smaller than the wavelength, and a value for a range is a mean over photon energy.", "r²SCAN puts the filled d bands of Au too high, so any transitions from them begin too low, in a true metal by some tenths of an eV. r²SCAN misplaces the f levels of La, so the transitions from or to them are unreliable.", "The lowest plasmon is taken as the first energy at which ε₁ rises through zero with an ε₂ under 2, or under 5 if that zero is sharp. The strongest peak of energy loss can lie far higher. Over 8 eV ε₁ often grazes zero, so the plasmon can be many eV wide, and another zero could have counted. Its energy hasn't been tested against measurement."], "structure": {"cell": {"a": 4.482, "b": 7.764, "c": 15.615}, "sites": [["La", "2a", 0, 0, 0], ["La", "4j", 0.5, 0, 0.3791], ["Au", "4h", 0, 0.1924, 0.5], ["Au", "4i", 0, 0, 0.22], ["In", "8l", 0, 0.3043, 0.329]], "relaxed_in": "r²SCAN", "starting_structure": "a calculated one from the Alexandria database"}, "values": {"unscreened_plasma_energy_of_free_electrons_eV": 3.22, "least_unscreened_plasma_energy_over_polarisations_eV": 2.7, "polarisation_of_plasmon_and_onset": "along a", "lowest_plasmon_eV": 11.81, "interband_onset_eV": null, "reflectance_percent": {"450 nm": 56, "550 nm": 56, "633 nm": 54, "650 nm": 54}, "permittivity_at_633_nm": {"ε1": 0.51, "ε2": 22}, "interband_ε2": {"0.5 eV": 60, "0.75 eV": 40, "1 eV": 37, "1.25 eV": 28, "1.5 eV": 21, "2 eV": 22, "3 eV": 11, "5 eV": 6.8}, "colour_CIELAB": {"L*": 80, "a*": -1, "b*": 0, "C*": 1}, "sunlight_absorbed_by_an_opaque_piece_percent": 41, "daylight_through_a_10_nm_film_percent": 22, "width_of_hyperbolic_range_eV": 0.0, "absorption_of_a_small_sphere_in_water_um2_per_um3": {"400 to 700 nm": 16, "700 to 1350 nm": 5.8}, "mean_interband_ε2_from_800_to_2500_nm": 35}, "ground_state": {"method": "r²SCAN", "program": "dft", "energy_above_hull_meV_per_atom": 32, "magnetic_order": "none"}, "notes_on_the_results": {"notes": ["The free electrons' plasma energy is 3.22 eV (4.0 along a, 2.7 along b and 2.8 along c). The plasmon is given for light polarised along a, where the crystal conducts best. That polarisation's ε₁ first rises through zero at 1.57 eV, but with an ε₂ of 15 that is too damped to count as a plasmon. The lowest zero that is sharp, or has little loss, is the plasmon at 11.81 eV.", "For light polarised along a, the ε₂ of the transitions between bands is already over 1 at 0.3 eV, the lowest energy that is looked at, so no onset is given. A clear window, in which it stays under 1 just above the plasmon, is looked for only where the plasmon lies under 5 eV.", "At 633 nm, depending on the polarisation, it reflects 50% along a, 53% along b and 59% along c, a contrast of 9 points.", "The absorption of a small sphere of it in water has no strong, clear peak between 0.5 and 5 eV, but rises to 73 μm² per μm³ by 5 eV. The sphere's plasmon needs ε₁ near −3.5 and a small ε₂.", "From 1.46 eV to 2.30 eV, ε₁ is negative for one polarisation and positive for another, and that is the widest of several such stretches. But to count as hyperbolic it has to be larger in size than ε₂ in both, and no such range is 0.05 eV wide. Within that stretch it comes nearest at 1.76 eV, where ε is 2.6 + 17i along a, −2.1 + 21i along b and 3.1 + 26i along c."]}, "run_times": {"this_property": ["r²SCAN single point with independent-particle optics (11 atoms, 240 k-points, 60-point k-mesh for the optics, 195 bands, k·p interpolation between the k-points): 2.0 min on 4 vCPUs (AMD EPYC)."]}}